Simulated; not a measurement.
{"material": "amorphous La₂Hf₂O₇", "defect": "interstitial N", "method": "These results are calculated by density functional theory, in the hybrid HSE06 unless a key names another functional. The film is modelled by 6 periodic cells, with no surface, which were chosen from 8 for a low energy and a wide gap. First the learned potential PET-MAD-S 1.6 quenched them from the melt at about 80 K/ps, with springs to keep hot anions from pairing. r²SCAN then aged each by keeping whichever of over 100 local disturbances lowered it, and r²SCAN+rVV10 relaxed it to zero stress. Plain r²SCAN then relaxed its atoms once more. Each site is a random hollow of a cell. The film only relaxes about the defect, and isn't melted or annealed with it, so an impurity that was there during growth may be bonded otherwise. The search can move the defect by a bond or more, and to another place at each charge. Our plane-wave PAW DFT code relaxed each charge at fixed volume and spin, first in r²SCAN (500 eV) from distorted starts and from the neighbouring charges' structures, and then in HSE06 (450 eV) from the best of those, at Γ. Spin–orbit coupling and zero-point motion are left out. Charged cells have Kumagai and Oba's correction, and vertical levels that of Gake et al., both in our own code, with the film's dielectric constants from perturbation theory in r²SCAN, at Γ in one to three of its cells.", "known_error": "In our tests, mostly on vacancies, H and main-group guests in oxides and nitrides, a site's thermodynamic level in HSE06 moved by 0.05 eV in VASP at the same structures (root mean square), by 0.2 in a cell four times as large, and by 0.2 with 60% more starts, which moved a mean of six sites by 0.1. Most hardly moved, and a few by 1 eV or more. Those starts moved HSE06's vertical levels by 0.4 eV, and formation energies in both HSE06 and r²SCAN by 0.2, apart from two sites in Si₃N₄. Where we compared them, HSE06's gaps of such cells lay from about 1.5 eV under measured ones (SiO₂ and AlN) to about 1 over (Nb₂O₅), so whether a level near an edge is in a real film's gap isn't settled.", "check_against_measurements": "In HSE06, eleven vertical levels in amorphous oxides were 0.9 eV from measured absorption, photoemission and detrapping energies (root mean square), which misses our bar of 0.6, though an absorption also has the attraction that these leave out. The error in a change was 1.2 eV, against 2.1 for predicting none. HSE06's thermodynamic levels in two silicate glasses failed against redox potentials in melts: under 80% of pairs were in order, and changes were worse than predicting none. A melt compensates each charge and these cells don't, and the errors follow the defect's charge, by about 1 eV for each unit.", "definitions": "A level is the Fermi level at which two relaxed charges are equal in energy, whatever barrier lies between them. A vertical level keeps the atoms of its first charge, and has no attraction between electron and hole. Each method's edges are its own highest filled and lowest empty levels of the same cell with nothing added. They can be tail states, and they and the film's own traps can lie on the miscoordinated atoms that a fast quench leaves. U is the level at which a charge gains an electron less that at which it loses one. It is given only at sites where every carrier is on or beside the defect, so its mean needn't be the difference of the mean levels. A carrier counts as spread if under about half of it lies in a sphere of 15 atoms' volume. So small a cell can't hold a shallow, hydrogen-like state. A state with no unpaired electron is spin-restricted. Each method has its own state of each charge, which is the lowest that it found, except that one with a spread carrier has to be 0.7 eV lower to count, and one with a carrier trapped elsewhere 0.5 eV. Charges that weren't tried can be lower, as the film itself can trap further carriers. A bond is any contact within 0.45 Å of the covalent radii's sum that no third atom bridges at over 80°. Formation energies have the Fermi level at the method's own valence edge, and exchange atoms with N₂ molecules. They leave out what the glass itself gained, where undoing the defect shows a gain. An atom's spin or share is that in its Voronoi cell.", "charges_tried": ["+1", "0", "−1", "−2", "−3"], "site": "1 of 6", "place_angstrom": [3.23, 7.13, 11.1], "the_host_cells_atoms_by_number_of_bonds_in_r2scan": {"Hf": {"6": 19, "7": 1}, "La": {"5": 1, "6": 3, "7": 10, "8": 6}, "O": {"3": 19, "4": 50, "5": 1}}, "structure_before_relaxing_made_from_the_r2scan_host": {"lattice_angstrom": [[11.608, 0.095, 0.041], [0.098, 11.899, -0.053], [0.039, -0.054, 11.783]], "positions_angstrom": {"Hf1": [2.3, 10.76, 7.06], "Hf2": [0.79, 4.84, 4.9], "Hf3": [5.36, 8.16, 6.42], "Hf4": [9.33, 5.96, 0.59], "Hf5": [12.0, 3.34, 2.04], "Hf6": [7.18, 4.64, 6.72], "Hf7": [10.53, 9.94, 8.45], "Hf8": [11.01, 7.3, 10.28], "Hf9": [6.46, 11.43, 2.83], "Hf10": [2.31, 1.45, 9.1], "Hf11": [8.48, 4.21, 9.74], "Hf12": [7.86, 10.2, 6.38], "Hf13": [11.11, 9.93, 4.59], "Hf14": [5.86, 2.86, 3.51], "Hf15": [9.37, 4.67, 3.54], "Hf16": [5.29, 5.91, 8.94], "Hf17": [5.64, 5.4, 0.43], "Hf18": [10.75, 1.04, 11.01], "Hf19": [11.95, 11.83, 1.99], "Hf20": [5.27, 2.53, 9.49], "La21": [11.95, 7.47, 2.62], "La22": [5.07, 8.8, 0.74], "La23": [3.11, 9.66, 3.96], "La24": [3.27, 1.43, 1.13], "La25": [8.85, 1.22, 4.67], "La26": [11.21, 3.37, 7.79], "La27": [3.75, 5.93, 3.11], "La28": [5.24, 10.35, 9.31], "La29": [2.32, 4.95, -1.04], "La30": [9.91, 7.21, 6.02], "La31": [0.83, 1.23, 5.16], "La32": [8.38, 0.95, 8.76], "La33": [7.75, 7.97, 9.56], "La34": [5.32, 0.71, 6.45], "La35": [3.8, 4.11, 6.44], "La36": [8.78, 10.27, 12.15], "La37": [7.78, 2.22, 0.89], "La38": [1.71, 7.23, 7.32], "La39": [1.63, 10.26, 10.71], "La40": [7.38, 8.02, 3.5], "O41": [5.92, 3.92, 1.78], "O42": [-0.69, 1.63, 12.9], "O43": [8.58, 3.53, 7.79], "O44": [11.54, 5.56, 6.75], "O45": [3.67, 5.67, 0.75], "O46": [4.19, 15.46, 3.96], "O47": [1.38, 4.94, 2.91], "O48": [5.87, 10.18, 6.88], "O49": [4.84, 4.4, 10.46], "O50": [3.82, 1.71, 10.62], "O51": [5.62, 1.35, 1.9], "O52": [7.48, 5.73, 8.66], "O53": [8.1, 0.23, 2.09], "O54": [2.48, 5.85, 5.37], "O55": [5.7, 3.97, 8.1], "O56": [7.17, 2.68, 10.26], "O57": [1.06, -1.17, 5.42], "O58": [7.46, 10.51, 4.42], "O59": [8.72, 0.52, 11.18], "O60": [1.48, 3.27, 9.17], "O61": [9.97, 2.69, 9.98], "O62": [3.13, 11.29, 8.85], "O63": [11.04, 11.21, 0.35], "O64": [1.2, 12.61, 10.5], "O65": [1.77, 3.29, 0.6], "O66": [10.79, 6.0, 4.16], "O67": [0.92, 9.56, 8.04], "O68": [3.4, 5.74, 8.36], "O69": [8.04, 3.09, 3.33], "O70": [9.97, 9.96, 6.36], "O71": [3.36, 8.91, 6.64], "O72": [5.82, 6.83, 1.88], "O73": [8.41, 5.35, 5.27], "O74": [10.23, 4.37, 1.59], "O75": [0.47, -2.08, 2.81], "O76": [10.11, 7.82, 8.42], "O77": [3.9, 2.15, 7.91], "O78": [10.5, -0.09, 9.21], "O79": [8.98, 7.74, 11.55], "O80": [10.99, 9.3, 10.36], "O81": [1.21, 6.81, 9.69], "O82": [12.95, 1.63, 2.8], "O83": [5.53, 7.96, 8.49], "O84": [10.8, 11.91, 3.81], "O85": [3.54, 11.6, 5.65], "O86": [11.29, 6.77, 0.47], "O87": [1.33, 0.75, 7.48], "O88": [7.07, 9.62, 1.88], "O89": [7.77, 0.34, 6.58], "O90": [7.76, 4.86, -0.12], "O91": [0.42, 8.12, 5.25], "O92": [6.01, 0.71, 8.83], "O93": [3.73, 9.47, 10.88], "O94": [9.95, 5.5, 10.23], "O95": [1.49, 3.3, 5.99], "O96": [6.71, 9.75, -0.85], "O97": [11.01, 3.4, 4.01], "O98": [6.22, 1.01, 4.32], "O99": [8.61, 6.21, 2.43], "O100": [5.6, 6.07, 6.63], "O101": [8.39, 10.16, 8.48], "O102": [2.1, 11.41, 1.05], "O103": [6.24, 3.32, 5.58], "O104": [7.49, 8.18, 6.09], "O105": [-1.85, 8.52, 3.77], "O106": [2.62, 7.84, 2.62], "O107": [5.87, 6.81, 10.77], "O108": [10.42, 1.79, 6.3], "O109": [4.63, 10.61, 2.49], "O110": [5.01, 8.07, 4.44], "N111": [3.23, 7.13, 11.1]}}, "gap_in_hse06_ev": 5.25, "gap_in_r2scan_ev": 4.15, "levels": [{"charges": "+1/0", "above_valence_edge_in_hse06_ev": 2.83, "below_conduction_edge_in_hse06_ev": 2.42, "above_valence_edge_in_r2scan_ev": 2.03}, {"charges": "0/−1", "above_valence_edge_in_hse06_ev": 2.61, "below_conduction_edge_in_hse06_ev": 2.64, "above_valence_edge_in_r2scan_ev": 1.76}, {"charges": "−1/−2", "above_valence_edge_in_hse06_ev": 3.73, "below_conduction_edge_in_hse06_ev": 1.52, "above_valence_edge_in_r2scan_ev": 2.75}, {"charges": "−2/−3", "above_valence_edge_in_hse06_ev": 2.46, "below_conduction_edge_in_hse06_ev": 2.78, "above_valence_edge_in_r2scan_ev": 1.69}, {"charges": "+1/−1", "above_valence_edge_in_hse06_ev": 2.72, "below_conduction_edge_in_hse06_ev": 2.53, "above_valence_edge_in_r2scan_ev": 1.89}, {"charges": "−1/−3", "above_valence_edge_in_hse06_ev": 3.1, "below_conduction_edge_in_hse06_ev": 2.15, "above_valence_edge_in_r2scan_ev": 2.22}], "vertical_levels": [{"from_charge": "+1", "to_charge": "0", "above_valence_edge_in_hse06_ev": 4.54, "below_conduction_edge_in_hse06_ev": 0.71}, {"from_charge": "0", "to_charge": "+1", "above_valence_edge_in_hse06_ev": 0.76, "below_conduction_edge_in_hse06_ev": 4.48}, {"from_charge": "0", "to_charge": "−1", "above_valence_edge_in_hse06_ev": 4.04, "below_conduction_edge_in_hse06_ev": 1.21}, {"from_charge": "−1", "to_charge": "0", "above_valence_edge_in_hse06_ev": 1.14, "below_conduction_edge_in_hse06_ev": 4.11}, {"from_charge": "−2", "to_charge": "−1", "above_valence_edge_in_hse06_ev": 1.46, "below_conduction_edge_in_hse06_ev": 3.78}, {"from_charge": "−2", "to_charge": "−3", "above_valence_edge_in_hse06_ev": 4.79, "below_conduction_edge_in_hse06_ev": 0.45}, {"from_charge": "−3", "to_charge": "−2", "above_valence_edge_in_hse06_ev": 1.04, "below_conduction_edge_in_hse06_ev": 4.21}], "u_by_charge_in_hse06_ev": {"0": -0.22, "−1": 1.12, "−2": -1.26}, "states_in_hse06": [{"charge": "+1", "unpaired_electrons": 2, "carriers": "on or beside the defect", "lowest_of_the_charges_tried_at_fermi_levels": "below 2.72 eV", "formation_energy_in_hse06_ev": 0.72, "formation_energy_in_r2scan_ev": 1.36, "correction_included_in_hse06_ev": 0.13, "bonds_of_the_added_N": "O at 1.26, La at 2.88 Å", "new_bonds_between_anions": ["O45–N111 at 1.26 Å"], "atoms_with_most_spin": [{"atom": "N111", "spin": 1.38}, {"atom": "O45", "spin": 0.47, "from_the_added_atom_angstrom": 1.3, "bonds": "N at 1.26, Hf at 2.42, La at 2.60, La at 2.64 Å"}], "other_minima": [{"uncorrected_energy_over_this_in_hse06_ev": 0.43, "unpaired_electrons": 0}, {"uncorrected_energy_over_this_in_hse06_ev": 0.57, "unpaired_electrons": 0}], "unpaired_electrons_tried_in_either_method": [0, 2], "starts": {"HSE06": 3, "r²SCAN": 24}, "largest_force_ev_per_angstrom": 0.054, "relaxed_positions_of_atoms_that_moved_over_0.15_angstrom": {"Hf17": [5.81, 5.4, 0.43], "La27": [3.85, 5.95, 3.31], "La29": [2.21, 4.79, -1.29], "O41": [5.64, 4.02, 1.86], "O45": [3.46, 5.9, 0.75], "O60": [1.41, 3.19, 9.06], "O81": [1.08, 6.59, 9.54], "O93": [3.82, 9.68, 10.93], "O106": [2.62, 7.76, 2.83], "N111": [3.09, 6.9, 11.97]}}, {"charge": "0", "unpaired_electrons": 1, "carriers": "on or beside the defect", "formation_energy_in_hse06_ev": 3.55, "formation_energy_in_r2scan_ev": 3.38, "bonds_of_the_added_N": "O at 1.35, La at 2.38, La at 2.41, La at 2.55 Å", "new_bonds_between_anions": ["O93–N111 at 1.35 Å"], "atoms_with_most_spin": [{"atom": "N111", "spin": 0.63}, {"atom": "O93", "spin": 0.29, "from_the_added_atom_angstrom": 1.4, "bonds": "N at 1.35, La at 2.50, La at 2.83 Å"}], "unpaired_electrons_tried_in_either_method": [1, 3], "starts": {"HSE06": 3, "r²SCAN": 22}, "largest_force_ev_per_angstrom": 0.02, "relaxed_positions_of_atoms_that_moved_over_0.15_angstrom": {"Hf19": [11.81, 11.84, 2.05], "La22": [5.28, 8.8, 0.73], "La24": [3.2, 1.2, 1.0], "La28": [5.38, 10.42, 9.26], "La39": [1.47, 10.32, 10.78], "O75": [0.13, -2.15, 2.75], "O93": [3.94, 10.68, 11.29], "O102": [1.94, 11.28, 1.23], "O105": [-1.93, 8.46, 3.98], "O106": [2.51, 7.83, 2.73], "N111": [3.67, 9.42, 10.88]}}, {"charge": "−1", "unpaired_electrons": 0, "carriers": "on or beside the defect", "lowest_of_the_charges_tried_at_fermi_levels": "above 2.72 eV and below 3.10 eV", "formation_energy_in_hse06_ev": 6.16, "formation_energy_in_r2scan_ev": 5.14, "correction_included_in_hse06_ev": 0.02, "bonds_of_the_added_N": "O at 1.51, La at 2.29, La at 2.30, La at 2.38 Å", "new_bonds_between_anions": ["O93–N111 at 1.51 Å"], "other_minima": [{"uncorrected_energy_over_this_in_hse06_ev": 0.06, "unpaired_electrons": 0}, {"uncorrected_energy_over_this_in_hse06_ev": 1.11, "unpaired_electrons": 2}], "unpaired_electrons_tried_in_either_method": [0, 2], "starts": {"HSE06": 4, "r²SCAN": 27}, "largest_force_ev_per_angstrom": 0.024, "relaxed_positions_of_atoms_that_moved_over_0.15_angstrom": {"La24": [3.27, 1.04, 0.96], "O75": [0.11, -2.17, 2.74], "O93": [4.05, 10.76, 11.34], "O102": [1.94, 11.2, 1.23], "O105": [-1.95, 8.45, 3.97], "N111": [3.72, 9.38, 10.84]}}, {"charge": "−2", "unpaired_electrons": 1, "carriers": "on or beside the defect", "formation_energy_in_hse06_ev": 9.89, "formation_energy_in_r2scan_ev": 7.89, "correction_included_in_hse06_ev": 0.18, "bonds_of_the_added_N": "La at 2.31, La at 2.38, La at 2.51 Å", "atoms_with_most_spin": [{"atom": "N111", "spin": 0.85}], "other_minima": [{"uncorrected_energy_over_this_in_hse06_ev": 1.16, "unpaired_electrons": 1, "carriers": "some trapped elsewhere in the film"}], "unpaired_electrons_tried_in_either_method": [1], "starts": {"HSE06": 3, "r²SCAN": 24}, "largest_force_ev_per_angstrom": 0.027, "relaxed_positions_of_atoms_that_moved_over_0.15_angstrom": {"La22": [5.03, 8.93, 0.66], "La24": [3.46, 0.87, 0.98], "La39": [1.75, 10.21, 10.8], "O50": [3.71, 1.96, 10.57], "O57": [1.12, -1.2, 5.28], "O65": [1.49, 3.37, 0.41], "O75": [0.06, -2.19, 2.71], "O80": [11.17, 9.26, 10.32], "O81": [1.13, 6.57, 9.59], "O93": [4.24, 11.05, 11.44], "O102": [1.96, 11.12, 1.26], "O105": [-1.97, 8.46, 3.98], "O109": [4.63, 10.76, 2.56], "N111": [3.59, 8.81, 10.59]}}, {"charge": "−3", "unpaired_electrons": 0, "lowest_of_the_charges_tried_at_fermi_levels": "above 3.10 eV", "formation_energy_in_hse06_ev": 12.35, "formation_energy_in_r2scan_ev": 9.58, "correction_included_in_hse06_ev": 0.32, "bonds_of_the_added_N": "Hf at 1.96, La at 2.41, La at 2.51, La at 2.93 Å", "other_minima": [{"uncorrected_energy_over_this_in_hse06_ev": 0.32, "unpaired_electrons": 0}, {"uncorrected_energy_over_this_in_hse06_ev": 0.88, "unpaired_electrons": 0}], "unpaired_electrons_tried_in_either_method": [0], "starts": {"HSE06": 3, "r²SCAN": 12}, "largest_force_ev_per_angstrom": 0.016, "relaxed_positions_of_atoms_that_moved_over_0.15_angstrom": {"Hf3": [5.19, 7.87, 6.48], "Hf5": [11.96, 3.19, 2.07], "Hf8": [11.23, 7.2, 10.22], "Hf12": [7.74, 10.16, 6.46], "Hf16": [4.48, 6.96, 9.59], "Hf19": [11.78, 11.74, 2.01], "Hf20": [5.24, 2.8, 9.44], "La22": [5.06, 8.99, 0.64], "La24": [3.41, 0.93, 1.0], "La28": [5.34, 10.52, 9.38], "La29": [2.28, 4.59, -0.8], "La35": [3.91, 4.29, 6.4], "La38": [1.62, 7.33, 7.15], "La39": [1.91, 10.17, 10.79], "O41": [6.15, 3.98, 1.75], "O43": [8.56, 3.36, 7.8], "O45": [3.71, 5.4, 0.92], "O46": [4.34, 15.64, 4.0], "O48": [5.81, 10.34, 6.95], "O49": [4.61, 4.83, 10.31], "O50": [3.71, 2.15, 10.59], "O52": [7.88, 5.76, 8.41], "O56": [7.1, 2.85, 10.31], "O65": [1.68, 3.04, 0.63], "O67": [0.89, 9.6, 7.84], "O68": [3.79, 6.55, 7.66], "O71": [3.31, 9.0, 6.49], "O75": [-0.08, -2.22, 2.71], "O79": [9.17, 7.79, 11.5], "O80": [11.4, 9.19, 10.26], "O81": [1.3, 6.41, 9.49], "O82": [12.84, 1.48, 2.83], "O83": [5.71, 8.14, 8.51], "O85": [3.47, 11.77, 5.6], "O86": [11.44, 6.7, 0.42], "O90": [7.78, 5.07, -0.24], "O92": [5.96, 0.91, 8.87], "O93": [4.21, 11.09, 11.43], "O100": [5.73, 5.95, 5.98], "O102": [1.93, 11.09, 1.27], "O103": [6.37, 3.2, 5.58], "O104": [7.36, 8.15, 6.17], "O105": [-2.06, 8.44, 4.07], "O107": [5.99, 7.01, 10.96], "O109": [4.63, 10.77, 2.53], "N111": [3.58, 8.45, 10.48]}}]}